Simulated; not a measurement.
{"molecule": "InClI2", "what": "The cross section and rate for the ionisation of chlorodiiodoindium by electrons, with its polarisability, in the gas", "formula": "ClI2In", "about": "Each species is calculated as one molecule in vacuum, in its lowest form found. Molecules are chosen to fill series, and some have never been made.", "series": ["The ions of MClI2, in the gas", "The ions of InI2X, in the gas", "The ions of InClX2, in the gas", "The ions of InCl₃₋ₙIₙ, in the gas", "The ions of InClIₙ, in the gas"], "method": {"structure": "The lowest form found of the neutral, a singlet, from starts that the learned potential OrbMol-v2 proposed. It was relaxed in ωB97X-D3(BJ), in PySCF.", "cross_section": "The binary-encounter-Bethe (BEB) model of Kim and Rudd (Phys. Rev. A 50, 3954), a formula with no fitted constant, on the binding and kinetic energies of Hartree–Fock orbitals from PySCF 2.15.1. Those are in def2-TZVP. The level with the largest share (63%) of the orbital that ωB97X-D3(BJ)'s ion lacks is moved to ωB97M-V's vertical ionisation energy, as is any that lies above that, and the others keep Hartree–Fock's energies, which are often too deep. The rates depend strongly on those levels, so they're rougher than the peak. It's the total over all the ions that a collision gives, but leaves out excitation followed by autoionisation. Orbitals of like energies are listed together. Atoms beyond Ne have that basis uncontracted, and SBKJC core potentials, after Huo and Kim (Chem. Phys. Lett. 319, 576). Ionisation from those cores is left out.", "on_G₀W₀'s_levels": "The same sum, on ωB97X-D3(BJ)'s orbitals in that basis, with their binding energies from PySCF's G₀W₀ (density-fitted, by analytic continuation), and with no level moved. Each estimates a band of the photoelectron spectrum, without spin–orbit coupling, though beyond about 20 eV a real band often breaks up into satellites. Levels that DFT puts deeper than 40 eV only keep DFT's energies, and are marked so. A level's make-up is Löwdin's, in the free atoms' orbitals.", "dipole_and_polarisability": "ωB97M-V without its VV10 term, in PySCF, with all electrons in x2c-TZVPPall and diffuse functions. The polarisability is the electronic part alone, from the dipole in small static fields."}, "checks_against_measurements": ["On 13 measured peak cross sections of main-group molecules (etchants, CO2 and halides of Si, Ga, Ge and Sn), BEB on Hartree–Fock's levels is off by a mean of 1.54 Å² (20.6%), and it misses the limits that were set beforehand (20% in values, 50% in their differences, and 85% of those with the right sign). Its mean signed error is -9.8%, and its largest is 3.71 Å². Its differences between related molecules are 38% off, and 10 of the 11 that are clearly not zero have the right sign. On those 13, BEB on G₀W₀'s levels is off by 22.7%, and misses the limits too. On 7 more (alcohols, oxides of nitrogen and C2H2), which are too few to judge, the two are off by 12.5% and 20.6%, or 16.1% and 19.5% with a rough value for SiMe4.", "The rates, and the cross sections away from the peak, aren't checked.", "On 240 measured photoelectron bands up to 20 eV, of 50 small closed-shell molecules with no metal (matched in order), G₀W₀ is off by a mean of 0.24 eV (1.6%) and at most 1.0 eV, which passes the limit of 3% that was set beforehand. On 58 measured first bands of closed shells, many with heavy atoms, G₀W₀ is off by a mean of 0.15 eV (1.3%) and at most 0.5 eV, which passes the limit of 3% that was set beforehand. Radicals' aren't checked.", "On 16 measured polarisabilities (of hydrides, halides, three metallocenes and OsO4), ωB97M-V is off by a mean of 0.31 Å³ (3.6%), which passes the limit of 6% that was set beforehand, as do its trends. It had no case like this one, so this counts as unchecked."], "vertical_ionisation_energy_eV": {"ωB97M-V": 9.86, "PBE0-D3(BJ)": 9.57, "r²SCAN-D4": 9.41, "B2GP-PLYP-D3(BJ)": 9.83, "CCSD(T)": 9.85}, "Hartree–Fock_orbitals_[binding_eV,kinetic_eV,electrons]": [[10.5, 14.2, 2, "moved to the ionisation energy"], [10.7, 13.6, 2], [10.8, 15.1, 2], [11.0, 13.2, 2], [11.5, 18.9, 2], [12.9, 19.6, 2], [12.9, 21.4, 4], [15.4, 19.6, 2], [24.5, 14.2, 4], [28.5, 48.6, 2], [30.3, 120.7, 8], [30.9, 87.7, 2], [99.7, 89.6, 6], [146.9, 59.7, 2]], "BEB_cross_section_Å²": {"10 eV": 0.0286, "12 eV": 1.08, "15 eV": 3.98, "20 eV": 8.27, "30 eV": 13.0, "50 eV": 16.1, "70 eV": 16.3, "100 eV": 15.2, "200 eV": 11.6, "500 eV": 6.64, "1000 eV": 4.01}, "its_peak": {"eV": 62, "Å²": 16.4}, "BEB_rate_coefficient_for_Maxwellian_electrons_m³_per_s": {"kT = 2 eV": {"value": 6e-16, "with_the_methods'_highest_and_lowest_ionisation_energies": [6e-16, 6.7e-16]}, "kT = 3 eV": {"value": 4.8e-15, "with_the_methods'_highest_and_lowest_ionisation_energies": [4.8e-15, 5.1e-15]}, "kT = 5 eV": {"value": 2.9e-14, "with_the_methods'_highest_and_lowest_ionisation_energies": [2.9e-14, 3e-14]}, "kT = 10 eV": {"value": 1.4e-13, "with_the_methods'_highest_and_lowest_ionisation_energies": [1.4e-13, 1.4e-13]}}, "on_G₀W₀'s_levels": {"G₀W₀_levels_[binding_eV,kinetic_eV,electrons,make-up]": [[10.2, 14.2, 4, "99% I 5p"], [10.4, 16.0, 2, "90% I 5p"], [10.6, 14.2, 2, "84% I 5p"], [11.0, 21.4, 2, "53% I 5p, 43% Cl 3p"], [12.0, 21.9, 2, "87% Cl 3p"], [12.2, 19.7, 4, "50% Cl 3p, 36% I 5p"], [14.6, 19.4, 2, "31% In 5s, 30% Cl 3p"], [21.4, 18.1, 4, "80% I 5s"], [24.3, 61.8, 2, "51% Cl 3s, 40% In 4d"], [26.2, 117.4, 8, "97% In 4d"], [26.4, 72.5, 2, "58% In 4d, 36% Cl 3s"], [87.2, 89.9, 6, "100% In 4p", "DFT's"], [130.3, 60.5, 2, "99% In 4s", "DFT's"]], "BEB_cross_section_Å²": {"12 eV": 1.33, "15 eV": 4.66, "20 eV": 9.16, "30 eV": 14.3, "50 eV": 17.6, "70 eV": 17.7, "100 eV": 16.6, "200 eV": 12.6, "500 eV": 7.2, "1000 eV": 4.34}, "its_peak": {"eV": 60, "Å²": 17.9}, "BEB_rate_coefficient_for_Maxwellian_electrons_m³_per_s": {"kT = 2 eV": 7.1e-16, "kT = 3 eV": 5.6e-15, "kT = 5 eV": 3.3e-14, "kT = 10 eV": 1.5e-13}, "agreement": "Its first level, at 10.14 eV, is within 1% of ωB97M-V's vertical ionisation energy without its spin–orbit shift. Its peak is 9% above that on Hartree–Fock's levels, and its rate at kT = 3 eV is 16% above theirs."}, "in_ωB97M-V": {"dipole_moment_D": 1.14, "mean_polarisability_Å³": 18.2}, "atoms_in_ωB97X-D3(BJ)_Å": "In 0.000 0.000 0.000; Cl 0.393 1.358 -1.815; I 1.917 -0.382 1.694; I -2.338 -1.079 0.241", "run_times": ["ωB97X-D3(BJ) relaxations of a neutral species, with its vibrations, and its single points in four functionals and with spin–orbit coupling, and its ions at that structure, its Hartree–Fock orbitals and its dipole in small fields, in PySCF (4 atoms): 314 s on 8 vCPUs (Intel Xeon).", "ωB97X-D3(BJ) single points of a neutral and its cation, with the neutral's Hartree–Fock orbitals and G0W0 levels, in PySCF (4 atoms): 67 s on 4 vCPUs (AMD EPYC)."]}